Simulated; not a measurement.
{"formula": "TiPd8", "space_group": "I4/mmm", "property": "relaxed structure and formation energy", "method": {"name": "r²SCAN", "program": "dft", "known_error": "On alloys and other crystals with few anions or none in our tests, it missed measured formation enthalpies by 0.05 eV per atom and volumes by 1.5% on average. Its competing phases and elements may have used one too. Put on one zero, their energies agreed within 0.13 meV per atom in nine of ten, but about one magnetic run in fifty ended in another state."}, "notes": ["A learned potential took the relaxation's first steps, and DFT finished it. No distortion of lower symmetry was looked for, except any that an order of spins or orbitals brings, so the crystal may be unstable against one.", "The hull is built from a list of measured and predicted phases of these elements, in the same method. Most of those were relaxed by a learned potential and then loosely by DFT, which in a few left the potential's cell as it was.", "In our tests the cohesive energies of 22 transition metals missed by 0.4 eV per atom on average, and a compound carries its elements' errors in proportion.", "The states at the Fermi level are averaged over about 0.1 eV.", "A label such as Pd1 counts that element's sites, in the structure's order.", "Our list of phases has no other structure of this formula, so none was compared."], "structure": {"cell": {"a": 8.285, "c": 3.889}, "sites": [["Ti", "2a", 0, 0, 0], ["Pd", "8h", 0.3366, 0.3366, 0], ["Pd", "8i", 0.3294, 0, 0]], "relaxed_in": "r²SCAN", "before_relaxation": {"source": "a calculated one from the Alexandria database", "space_group": "I4/mmm", "cell": {"a": 8.361, "c": 3.929}, "sites": [["Ti", "2a", 0, 0, 0], ["Pd", "8h", 0.3367, 0.3367, 0], ["Pd", "8i", 0.3293, 0, 0]]}}, "values": {"formation_energy_eV_per_atom": -0.357, "energy_above_hull_meV_per_atom": 0, "cohesive_energy_eV_per_atom": 4.52, "band_gap_eV": 0.0, "states_at_fermi_level_per_eV_per_atom": 0.9, "unenhanced_sommerfeld_coefficient_mJ_per_K2_per_mol_of_atoms": 2.11, "density_g_per_cm3": 11.19, "volume_Å3_per_atom": 14.83, "magnetic_order": "none", "dimensions_of_bonding": 3, "is_polar": false, "nearest_neighbours_Å": {"Pd–Pd": 2.71, "Ti–Pd": 2.73}, "neighbours": {"Ti": "12 Pd at 2.73 Å [cuboctahedron]", "Pd1": "10 Pd at 2.71 to 2.81 Å and 2 Ti at 2.73 Å [cuboctahedron]", "Pd2": "1 Ti at 2.73 Å and 11 Pd (4 at 2.74, 6 at 2.79 and 1 at 2.83 Å) [cuboctahedron]"}, "shortest_distances_of_other_pairs_Å": {"Ti–Ti": 3.89}, "lowest_mixture_of_other_formulas": [{"formula": "TiPd7", "space_group": "I4/mmm", "share_of_atoms": 0.889, "formation_energy_eV_per_atom": -0.381, "structure_is_from": "Alexandria"}, {"formula": "Pd", "share_of_atoms": 0.111}], "energy_above_that_mixture_meV_per_atom": -18}, "notes_on_the_results": {"notes": ["The formation energy is relative to ω-Ti (lower in r²SCAN than its usual form) and fcc Pd (ferromagnetic in r²SCAN, unlike the real metal; the moments lower it by about 10 meV per atom).", "The relaxed crystal is itself among the listed phases, one built by analogy with a form of TiPt₈.", "No lower state came from starting with parallel or opposed spins."]}, "run_times": {"relaxation_and_ground_state": ["The learned potential PET-MAD, first guess at the structure, which DFT may not use (9 atoms): 17 s on 4 vCPUs (AMD EPYC).", "r²SCAN single point, 10 runs (9 atoms): from 9 s (320 k-points, light settings) to 37 s (320 k-points, spin-polarised, light settings) on 4 vCPUs, summing to 3.1 min.", "r²SCAN single point, 8 runs (spin-polarised, light settings): from 8 s (18 atoms, 160 k-points) to 17 s (9 atoms, 320 k-points) on 16 vCPUs (AMD EPYC), summing to 1.7 min.", "r²SCAN relaxation (9 atoms, 320 k-points, 7 steps): 22 s on 4 vCPUs (AMD EPYC).", "r²SCAN single point with band energies (9 atoms, 320 k-points, bands at 159 k-points): 25 s on 4 vCPUs (AMD EPYC).", "Together these used 44 vCPU-minutes."]}}